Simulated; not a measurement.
{"formula": "SrZrTeO6", "space_group": "P312", "property": "lattice thermal conductivity", "of": {"temperature_K": 600}, "method": {"name": "the phonons' Boltzmann equation with three-phonon, four-phonon and isotope scattering, and wave-like tunnelling between branches, on forces from r²SCAN", "program": "The DFT code, phono3py 4.13 and FourPhonon 1.3, with our own scripts for the force constants", "known_error": "In our test of r²SCAN near 300 K on 44 crystals that are bonded in three dimensions, it lay typically 13% above single crystals' measured values and 50% above polycrystals', and one in ten was off by a factor of 2."}, "notes": ["The crystal is taken as perfectly ordered, and any mixing of its elements on one kind of site, as in a solid solution, would usually lower the conductivity, and greatly if their masses differ widely.", "The conductivity is a mean over directions, for the perfect lattice as it is at 0 K, whether or not that survives to this temperature.", "The force constants were fitted to the forces in 158 randomly displaced supercells, with Born charges found by perturbation theory with r²SCAN.", "The strongest bonds set the cubic forces' share, which says little of a loosely held atom.", "The carriers' medians are weighted by the heat that each mode carries, and that of the free path needn't be the product of the other two. These medians follow whichever modes still carry the heat, so more scattering can raise them.", "Branches are counted from the lowest at each wavevector.", "The phonons' mesh has 1,331 wavevectors, and a listed mode's share of the heat is that of all its equivalent wavevectors together. The modes nearest Γ also stand for the longer waves that the mesh misses, so their shares, and those of the lowest frequencies, depend on the mesh.", "Tunnelling between branches is in the conductivity, and is left out of the shares of the heat and of the medians.", "Wavevectors q are in the reciprocal axes of the conventional cell.", "The values leave out spin–orbit coupling.", "The remaining notes are on the crystal's structure and ground state.", "The gap in r²SCAN is typically 20 to 30% too narrow, by our tests."], "structure": {"cell": {"a": 5.414, "c": 5.272}, "sites": [["Sr", "1a", 0, 0, 0], ["Zr", "1d", "1/3", "2/3", 0.5], ["Te", "1f", "2/3", "1/3", 0.5], ["O", "6l", 0.3885, 0.0238, 0.7062]], "relaxed_in": "r²SCAN", "starting_structure": "a calculated one, made by putting other elements into a structure from the Materials Project or the Crystallography Open Database and relaxing it with the learned potential PET-OMat"}, "values": {"conductivity_W_per_m_K": 2.6, "conductivity_by_axis_W_per_m_K": {"a": 3.0, "b": 3.0, "c": 1.8}, "isotopically_pure_conductivity_W_per_m_K": 2.6, "conductivity_in_100_nm_grains_W_per_m_K": 2.2, "conductivity_by_axis_within_one_100_nm_grain_W_per_m_K": {"a": 2.6, "b": 2.6, "c": 1.5}, "frequency_below_which_heat_is_carried_in_100_nm_grains_cm-1": {"50%": 71, "90%": 261}, "percent_of_heat_by_the_lowest_three_branches_in_100_nm_grains": 76, "lattice_thermal_diffusivity_mm2_per_s": 1.0, "isochoric_heat_capacity_MJ_per_m3_K": 2.57, "heat_carriers": {"median_free_path_nm": 11, "median_speed_km_per_s": 2.5, "median_lifetime_ps": 4.4, "percent_of_heat_capacity_that_carries_half_the_heat": 1.4}, "frequency_below_which_heat_is_carried_cm-1": {"50%": 65, "90%": 213}, "percent_of_heat_by_frequency_cm-1": {"0 to 50": 36, "50 to 100": 42, "100 to 150": 7, "150 to 200": 4, "200 to 250": 2, "250 to 300": 4, "300 to 350": 1, "over 350": 5}, "percent_of_heat_by_branch": {"1": 24, "2": 26, "3": 30, "4": 3, "5": 1, "6": 1, "7 to 27": 16}, "modes_that_carry_the_most_heat": [{"branch": 3, "at": "q = (1/11, 0, 0)", "equivalent_wavevectors": 6, "frequency_cm-1": 43, "speed_km_per_s": 6.5, "lifetime_ps": 15, "percent_of_heat": 7.1}, {"branch": 3, "at": "q = (1/11, 0, 1/11)", "equivalent_wavevectors": 12, "frequency_cm-1": 49, "speed_km_per_s": 5.9, "lifetime_ps": 7.2, "percent_of_heat": 4.6}, {"branch": 1, "at": "q = (1/11, 0, 1/11)", "equivalent_wavevectors": 12, "frequency_cm-1": 24, "speed_km_per_s": 2.8, "lifetime_ps": 19, "percent_of_heat": 2.8}, {"branch": 2, "at": "q = (1/11, 0, 1/11)", "equivalent_wavevectors": 12, "frequency_cm-1": 26, "speed_km_per_s": 3.3, "lifetime_ps": 12, "percent_of_heat": 2.4}, {"branch": 3, "at": "q = (1/11, 1/11, 0)", "equivalent_wavevectors": 6, "frequency_cm-1": 72, "speed_km_per_s": 6.1, "lifetime_ps": 6.3, "percent_of_heat": 1.9}, {"branch": 3, "at": "q = (0, 0, 1/11)", "equivalent_wavevectors": 2, "frequency_cm-1": 25, "speed_km_per_s": 4.2, "lifetime_ps": 26, "percent_of_heat": 1.6}, {"branch": 3, "at": "q = (2/11, 0, 1/11)", "equivalent_wavevectors": 12, "frequency_cm-1": 84, "speed_km_per_s": 5.1, "lifetime_ps": 3.8, "percent_of_heat": 1.4}, {"branch": 1, "at": "q = (1/11, 0, 0)", "equivalent_wavevectors": 6, "frequency_cm-1": 16, "speed_km_per_s": 2.3, "lifetime_ps": 23, "percent_of_heat": 1.3}], "heat_capacity_weighted_anharmonic_linewidth_percent_of_frequency": 3.2, "cubic_forces_at_classical_thermal_displacements_percent_of_harmonic": 20, "four_phonon_percent_of_heat_carrying_phonons_scattering": 11, "tunnelling_percent_of_conductivity": 11}, "ground_state": {"method": "r²SCAN", "program": "dft", "energy_above_hull_meV_per_atom": 25, "magnetic_order": "none"}, "notes_on_the_results": {"notes": ["The conductivity would be 11% higher without four-phonon scattering, and 1% higher in the relaxation-time approximation.", "Our own correction for the longest sound waves, which phono3py's mesh samples poorly, gives 9% of the conductivity.", "The grains' walls are taken to scatter every phonon. The conductivity in grains includes 0.30 W/(m K) of tunnelling, which was calculated again with the walls' scattering added to the modes' widths. The values by axis within one grain include tunnelling.", "Tunnelling isn't calculated again for the mean values without four-phonon scattering and with one isotope of each element, but is held at 0.30 W/(m K).", "By the fitted force constants, the lowest optical mode at Γ is 93 cm⁻¹, moving the atoms mostly along c, with 33% of its kinetic energy on Zr, 31% on Te, 22% on O and 14% on Sr; and the lowest mode of the waves that double the cell, at L, is 40 cm⁻¹, with 46% of its kinetic energy on Sr, 27% on Zr, 15% on O and 12% on Te. A mode can be low because its atoms are heavy, so these shares needn't show which atom is held most loosely.", "A separate calculation of its harmonic spectrum, by frozen waves, found no imaginary mode at its own wavevectors."]}, "run_times": {"this_property": ["Drawing of randomly displaced supercells: 2 s on 4 vCPUs (AMD EPYC).", "r²SCAN single point, 162 runs: from 6 s (27 atoms, 12 k-points) to 70 s (45 atoms, 2×2×2 k-mesh) on 4 vCPUs, summing to 44 min.", "r²SCAN DFPT permittivity and Born charges with their ground state (9 atoms, 81 k-points, further k-points of its own for the field's response): 31 s on 4 vCPUs (Intel Xeon).", "phono3py and FourPhonon, phonon Boltzmann transport with three-phonon scattering and randomly sampled four-phonon processes, after a fit of force constants to given forces (9 atoms, 1,331 three-phonon q-points): 4.5 min on 16 vCPUs (Intel Xeon).", "Together these used 4.2 vCPU-hours."]}}